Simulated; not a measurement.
{"layers_of": "I", "formula": "I", "series": "Only the coverage changes.", "face": "ZrSi₂(021)", "about": "Part of a network of reactions for the thermal atomic layer deposition of ZrSi2 on itself. The slab was cut from the crystal at rev-vdW-DF2's lattice (a = 3.698, b = 14.789, c = 3.674 Å), and is 8.9 Å thick, with its lowest 56% of atoms held and Si outermost. In rev-vdW-DF2 it had the lowest surface energy, by only 2.8%, of 36 endings of 9 low-index faces that aren't polar, each in its smallest cell, at chemical potentials midway between those of the film's equilibria with its two neighbouring solids. In rev-vdW-DF2's tests of this slab with Cl, CO and an adatom, a finer k-mesh than the energies' moved an energy of adsorption by up to 0.02 eV (1.3%), a wider cell (where the site was the same) by 0.03 eV (2.3%), and more held layers by 0.10 eV (7.1%), where the percentages are of those energies' mean size. By rev-vdW-DF2's static energies this ending would take up more Si even at the film's Si-poor limit, so a lone fragment here binds to a face that would probably be partly covered.", "method": "Plane-wave PAW DFT in our DFT code. rev-vdW-DF2 made the structures and vibrations, from starts that learned potentials proposed, and r²SCAN+rVV10, optB88-vdW and RPBE are single points on those structures. optB88-vdW is close kin to rev-vdW-DF2, so their agreement shows little. RPBE has no dispersion, so it binds large fragments too weakly, to the slab and to each other. A star marks what is adsorbed. Energies are electronic, with no zero-point energy unless they say so. PET-MAD ran with D3 dispersion. The slab is Zr18Si36, with its lowest 30 atoms held, in a cell of 0.92 nm² by 25 Å, with a dipole correction. Its k-mesh is 2×2 shifted for structures and 3×3 for energies, which are extrapolated from a Gaussian smearing of 0.2 eV. Each energy had a search for lower electronic states. rev-vdW-DF2's also tested for a magnet, and the other methods have spin only where it found one. Each layer is the lowest that was found with every copy whole and touching the slab, and with no atom of the slab over about 1.8 Å from its site. It has to repeat with the cell, so an order that doesn't fit is missed. Copies may not come within bonding distance, of about 1.25 single bonds, except by metal, Si or B atoms, or as bare P. Nothing here tests a layer against breaking up, or against a compound of the film.", "known_errors": ["Against 9 binding energies of H, O and small molecules on Ru, Rh and Ir, derived from measurements, the mean absolute error was 0.33 eV (29% of the mean size) in rev-vdW-DF2, 0.49 (43%) in r²SCAN+rVV10, 0.33 (29%) in optB88-vdW and 0.29 (25%) in RPBE. In rev-vdW-DF2, all of them were too strong. RPBE's error is mostly that of NH₃ and two alkanes, which it binds too weakly or not at all. In rev-vdW-DF2, 7 differences between them of over 0.2 eV (0.61 on average) were 25% off, and 100% had the right sign. So rev-vdW-DF2 missed our pass mark (0.2 eV and 25%, with differences under 50% off and 85% right in sign). Trends between faces are barely tested. No measured case had a halogen, a precursor or a large ligand, or was on Mo or a compound.", "Against the 7 densest layers seen in vacuum on Ru and Rh, the mean absolute error was 0.10 of a layer (17% of the mean size) in rev-vdW-DF2, 0.14 (23%) in r²SCAN+rVV10, 0.10 (17%) in optB88-vdW and 0.08 (14%) in RPBE. Ours end where one more molecule binds by under 30 kT, partly at assumed temperatures, and Cl's and Br's were 56% and 31% too dense in rev-vdW-DF2, though slow sticking may limit the measured ones. Against 2 measured falls of binding with coverage on Ru, the mean absolute error was 0.18 eV (41% of the mean size) in rev-vdW-DF2, 0.15 (34%) in r²SCAN+rVV10, 0.18 (40%) in optB88-vdW and 0.07 (16%) in RPBE. So rev-vdW-DF2 met our pass mark (20% in the layers, and 0.2 eV and 50% in the falls). No measured case was of a large ligand, or on Mo or a compound.", "For 42 random fragments and faces, a search twice as long from another seed differed by 0.010 eV a copy on average over 216 counts (4% of their mean change with coverage), and 0.24 at worst, where no atom of the slab had moved by over 0.8 Å. Where one had, it was 0.037 eV a copy on average over 69 counts (11% of their mean change with coverage), and 0.23 at worst.", "In 54 random cases with no spin in the narrower cells, VASP's r²SCAN+rVV10 gave the changes in a copy's mean energy with coverage within 0.011 eV of this program's on average (2.4% of their mean size), and 0.05 eV at worst."], "search": "At each count the learned potential PET-MAD began 64 to 80 relaxations, of ordered and random arrangements and of changes to the lowest. Another learned potential also ranked the lowest, with short anneals. DFT relaxed up to 4 of each count, and a lower one may exist.", "reaction": "½ I2(g) → I*", "how_to_read": "A further copy's energy is the mean for those added since the row before. Structures have z from the clean slab's highest atom. Only the last listed copy vibrates, with everything else still, and it needn't be a typical one.", "clean_face_in_rev-vdW-DF2": {"sides_Å": [[9.95, 0.0], [-3.76, 9.21]], "repeats_of_its_smallest_cell": 3, "work_function_eV": 4.95, "highest_atoms_Å": "Si 7.22 1.83 -2.34; Si -0.66 4.90 -2.34; Si 1.40 7.97 -2.34; Si 4.32 6.01 -1.93; Si -3.57 9.08 -1.93; Si 2.26 2.94 -1.93; Zr 6.62 4.46 -1.29; Zr -1.27 7.53 -1.29; Zr 4.56 1.40 -1.29; Zr -0.40 2.49 -1.06; Zr 1.67 5.56 -1.06; Zr 3.73 8.63 -1.06; Si 3.88 4.08 -0.41; Si 5.93 7.15 -0.41; Si 1.81 1.01 -0.41; Si 7.02 1.96 0.00; Si -0.86 5.03 0.00; Si 1.20 8.10 0.00"}, "layers": [{"copies": 1, "per_nm²": 1.1, "each_further_copy_eV": {"rev-vdW-DF2": -1.9, "r²SCAN+rVV10": -2.06, "optB88-vdW": -1.88, "RPBE": -1.42, "range": "0.64 eV, 35% of their mean size (0.18 eV without RPBE)", "signs": "agree"}, "in_rev-vdW-DF2": {"copies_by_their_bonds": {"I to 1 Si and 1 Zr": 1}, "bonds_to_the_slab_Å": {"I–Si": "2.58", "I–Zr": "3.03"}, "mean_bader_charge_e": -0.44, "work_function_eV": 4.74, "largest_move_of_a_slab_atom_Å": 0.29, "the_last_copy's_wavenumbers_cm-1": "41 67 126", "structure_Å": "I 2.93 4.71 1.57"}}, {"copies": 2, "per_nm²": 2.2, "each_further_copy_eV": {"rev-vdW-DF2": -1.83, "r²SCAN+rVV10": -1.98, "optB88-vdW": -1.81, "RPBE": -1.31, "range": "0.67 eV, 39% of their mean size (0.17 eV without RPBE)", "signs": "agree"}, "mean_of_all_copies_eV": {"rev-vdW-DF2": -1.87, "r²SCAN+rVV10": -2.02, "optB88-vdW": -1.84, "RPBE": -1.37}, "in_rev-vdW-DF2": {"copies_by_their_bonds": {"I to 1 Si and 1 Zr": 2}, "bonds_to_the_slab_Å": {"I–Si": "2.58", "I–Zr": "3.04"}, "to_the_nearest_other_copy_Å": "4.04", "mean_bader_charge_e": -0.44, "work_function_eV": 4.54, "largest_move_of_a_slab_atom_Å": 0.3, "the_last_copy's_wavenumbers_cm-1": "52 66 124", "structure_Å": "I 2.84 4.57 1.58; I 5.09 7.92 1.58"}}, {"copies": 3, "per_nm²": 3.3, "each_further_copy_eV": {"rev-vdW-DF2": -1.55, "r²SCAN+rVV10": -1.68, "optB88-vdW": -1.52, "RPBE": -0.93, "range": "0.75 eV, 53% of their mean size (0.16 eV without RPBE)", "signs": "agree"}, "mean_of_all_copies_eV": {"rev-vdW-DF2": -1.76, "r²SCAN+rVV10": -1.9, "optB88-vdW": -1.73, "RPBE": -1.22}, "in_rev-vdW-DF2": {"copies_by_their_bonds": {"I to 1 Si and 1 Zr": 3}, "bonds_to_the_slab_Å": {"I–Si": "2.58", "I–Zr": "3.02"}, "to_the_nearest_other_copy_Å": "3.70", "mean_bader_charge_e": -0.43, "work_function_eV": 4.34, "largest_move_of_a_slab_atom_Å": 0.3, "the_last_copy's_wavenumbers_cm-1": "63 83 121", "structure_Å": "I 0.85 1.65 1.57; I 4.98 7.79 1.57; I 2.92 4.72 1.57"}}, {"copies": 4, "per_nm²": 4.4, "each_further_copy_eV": {"rev-vdW-DF2": -1.34, "r²SCAN+rVV10": -1.38, "optB88-vdW": -1.35, "RPBE": -0.81, "range": "0.57 eV, 47% of their mean size (0.04 eV without RPBE)", "signs": "agree"}, "mean_of_all_copies_eV": {"rev-vdW-DF2": -1.66, "r²SCAN+rVV10": -1.77, "optB88-vdW": -1.64, "RPBE": -1.12}, "in_rev-vdW-DF2": {"copies_by_their_bonds": {"I to 1 Si and 1 Zr": 4}, "bonds_to_the_slab_Å": {"I–Si": "2.57 to 2.70", "I–Zr": "2.98 to 3.30"}, "to_the_nearest_other_copy_Å": "3.69 to 4.00", "mean_bader_charge_e": -0.42, "work_function_eV": 4.5, "largest_move_of_a_slab_atom_Å": 0.31, "the_last_copy's_wavenumbers_cm-1": "30 52 94", "structure_Å": "I 2.91 4.71 1.55; I 4.91 7.81 1.55; I 0.86 1.62 1.59; I -1.20 6.77 1.99"}}, {"copies": 5, "per_nm²": 5.5, "each_further_copy_eV": {"rev-vdW-DF2": -1.3, "r²SCAN+rVV10": -1.36, "optB88-vdW": -1.32, "RPBE": -0.74, "range": "0.62 eV, 53% of their mean size (0.06 eV without RPBE)", "signs": "agree"}, "mean_of_all_copies_eV": {"rev-vdW-DF2": -1.59, "r²SCAN+rVV10": -1.69, "optB88-vdW": -1.57, "RPBE": -1.04}, "in_rev-vdW-DF2": {"copies_by_their_bonds": {"I to 1 Si and 1 Zr": 5}, "bonds_to_the_slab_Å": {"I–Si": "2.57 to 2.68", "I–Zr": "2.98 to 3.28"}, "to_the_nearest_other_copy_Å": "3.67 to 3.98", "mean_bader_charge_e": -0.41, "work_function_eV": 4.55, "largest_move_of_a_slab_atom_Å": 0.3, "the_last_copy's_wavenumbers_cm-1": "75 86 122", "structure_Å": "I 4.62 0.65 1.97; I 7.34 4.69 1.97; I 2.96 4.69 1.61; I 4.93 7.84 1.54; I 0.79 1.68 1.54"}}, {"copies": 6, "per_nm²": 6.6, "each_further_copy_eV": {"rev-vdW-DF2": -1.13, "r²SCAN+rVV10": -1.1, "optB88-vdW": -1.09, "RPBE": -0.3, "range": "0.83 eV, 92% of their mean size (0.04 eV without RPBE)", "signs": "agree"}, "mean_of_all_copies_eV": {"rev-vdW-DF2": -1.51, "r²SCAN+rVV10": -1.59, "optB88-vdW": -1.49, "RPBE": -0.92}, "in_rev-vdW-DF2": {"copies_by_their_bonds": {"I to 2 Si and 1 Zr": 3, "I to 1 Si and 1 Zr": 3}, "bonds_to_the_slab_Å": {"I–Si": "2.57 to 3.04", "I–Zr": "2.98 to 3.09"}, "to_the_nearest_other_copy_Å": "3.70", "mean_bader_charge_e": -0.39, "work_function_eV": 4.66, "largest_move_of_a_slab_atom_Å": 0.29, "the_last_copy_is_bonded": "I to 2 Si and 1 Zr", "the_last_copy's_wavenumbers_cm-1": "47 68 93", "structure_Å": "I 4.82 1.22 1.86; I -1.00 7.36 1.86; I 2.88 4.74 1.55; I 4.95 7.81 1.55; I 0.82 1.68 1.55; I -3.07 4.29 1.86"}}, {"copies": 7, "per_nm²": 7.6, "mean_of_all_copies_eV": {"rev-vdW-DF2": -1.28, "r²SCAN+rVV10": -1.34, "optB88-vdW": -1.27, "RPBE": -0.7}, "in_rev-vdW-DF2": {"copies_by_their_bonds": {"I to 1 Si and 1 Zr": 3, "I to 1 Si and 2 Zr": 2, "I to 1 Si": 2}, "bonds_to_the_slab_Å": {"I–Si": "2.53 to 2.71", "I–Zr": "2.93 to 3.16"}, "to_the_nearest_other_copy_Å": "3.55 to 3.74", "mean_bader_charge_e": -0.38, "work_function_eV": 4.88, "largest_move_of_a_slab_atom_Å": 0.99, "the_last_copy_is_bonded": "I to 1 Si and 2 Zr", "the_last_copy's_wavenumbers_cm-1": "88 112 119", "structure_Å": "I 4.19 6.72 1.42; I -2.30 8.55 1.59; I 8.37 1.15 1.36; I -2.60 5.01 2.94; I 1.20 8.21 2.80; I 3.83 2.48 1.59; I 0.65 4.21 1.24"}}], "denser_layers": "With 9 copies DFT's relaxations left no such layer: a copy rose out of contact with the slab (1 start); two copies came within bonding distance (1 start). So the last row is where the search ended, and a real layer may saturate before or after it.", "lower_structures": ["In rev-vdW-DF2, with 7 in the cell, a start in which a copy rose out of contact with the slab ended 0.10 eV a cell lower, so that layer is at best metastable."], "whether_the_methods_agree_on_further_copies": {"margin_eV": 0.05, "on_each_member's_sign": {"agree": 6, "disagree": 0}, "on_each_pair's_order": {"agree": 14, "disagree": 0, "too_close_to_tell": 1}}, "doubts": ["Some of these results are doubtful; see the notes after them."], "notes_on_the_results": {"doubts": ["With 7 in the cell, atoms of the slab move by up to 1.0 Å, which the listed structures don't show. So those energies include a lifting of atoms or a rebuilding of the face, which wasn't searched for itself. They can lie several eV a cell above the lowest, so no further copy's energy is listed between such a row and the next."]}, "run_times": ["a search for a fragment's layers with the learned potential PET-MAD (66 atoms): 1,132 s on 16 vCPUs (AMD EPYC).", "anneals by molecular dynamics, and relaxations with a learned potential, and not DFT, 8 runs (55 to 63 atoms): 28 to 89 s each on one shared H100.", "relaxations with a learned potential, and not DFT, 8 runs (55 to 63 atoms): 1 s each on one shared H100.", "rev-vdW-DF2 relaxation of a slab in our DFT code, 27 runs (54 to 63 atoms): 18 to 471 s each on 16 vCPUs (AMD EPYC, Intel Xeon).", "rev-vdW-DF2 single point on a slab in our DFT code, with a search for lower electronic states, 9 runs (54 to 61 atoms): 11 to 372 s each on 16 vCPUs (AMD EPYC, Intel Xeon).", "r²SCAN+rVV10 single point on a slab in our DFT code, with a search for lower electronic states, 8 runs (54 to 61 atoms): 75 to 165 s each on 16 vCPUs (AMD EPYC, Intel Xeon).", "optB88-vdW single point on a slab in our DFT code, with a search for lower electronic states, 8 runs (54 to 61 atoms): 16 to 68 s each on 16 vCPUs (AMD EPYC, Intel Xeon).", "RPBE single point on a slab in our DFT code, with a search for lower electronic states, 8 runs (54 to 61 atoms): 15 to 88 s each on 16 vCPUs (AMD EPYC, Intel Xeon).", "rev-vdW-DF2 force constants of an adsorbate by finite differences in our DFT code, 7 runs (55 to 61 atoms): 32 to 155 s each on 16 vCPUs (AMD EPYC, Intel Xeon)."]}